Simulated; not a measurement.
{"what": "The least recoil energy that knocks AlCl off a surface, as in sputtering and in the ion step of plasma atomic layer etching", "surface": "bare Al(111), then modified (added Cl: 3 in the cell, or 3.6 per nm²)", "kick": "It's given to the group AlCl, led by its Al, along the outward normal. All its atoms get the same velocity, whereas a real collision usually hits one. Of a recoil of the Al alone, only 43% would be the motion of the group as a whole, so its threshold could be quite different.", "series": "Other records change the material, its ending, the modifier, its coverage, the kicked atoms or the angle.", "method": "Born–Oppenheimer molecular dynamics in plane-wave PAW DFT, with r²SCAN in VASP, a cutoff of 400 eV and no dipole correction. It has a shifted 2×2 mesh, Gaussian smearing of 0.2 eV, whose free energy it follows, and the PAW files Al and Cl.", "search": "The kicked atoms are given one common velocity, and the rest start still, at 0 K. Velocity Verlet moves them on VASP's forces, with no thermostat and a time step that keeps each move under about 0.1 Å. As bonds stretch, the electrons are solved again from spin-polarised starts, and a lower state is taken. A trial near the threshold then goes back to about where that state became the lower. The energy that it still gains is added to the outward motion of the kicked atoms and their ligands. A trial ends once the leading atom has turned back, or has come clear, with whatever it carries, by 2.5 Å more than the covalent radii's sum and at least 4 Å, or by 0.8 Å less once it's over the whole slab and pulled by under 0.2 eV/Å. One that does neither in 1.6 ps or 700 steps, or that nears the slab's next image, counts as not leaving. One that is clear counts as leaving if it has energy to spare. That is its kinetic energy along the normal, less the binding that remains and the numerical drift of the total energy, of which a hot molecule, or one with atoms that weren't kicked, is charged only its rise's share. The binding comes from the slab and the fragment calculated apart, each neutral and as it stands. Kicks are tried until one that takes it off and one that doesn't lie within 6%. That assumes that a stronger kick never does less, which can fail where the atom runs into others or can take them with it. Where that seemed likely, a weaker kick was tried too.", "limits": "This is one site and one direction, and counts only the first flight. What leaves is taken to be neutral, and the electrons stay in their lowest state that was found. Their total spin is free to change, which a real flight may be too quick for, and would then cost more. There are no vibrations, which would spread the threshold, and no spin–orbit coupling, which would lower it for a heavy open-shell atom. It isn't the ion energy at which sputtering begins, since an ion passes on only part of its energy, and that has to be turned outwards.", "check_against_measurements": "Three thresholds in r²SCAN were checked against electron-beam damage. A threshold's largest part is the energy to free an atom, which was checked by 24 elements' cohesive energies, without zero-point or spin–orbit terms. In r²SCAN those are a mean of 0.36 eV (6%) off, and the differences between elements 0.51 eV (25%), of which 94% have the right sign. The three thresholds meet the marks that were set beforehand, but those differences miss theirs, of 20%, so a comparison between elemental solids is rough. Al's own cohesive energy is 3.61 eV, 6.5% over the measured one (Kittel, 2005). Its bonds to other elements weren't checked.", "slab": "Al₆₀Cl₃, over 83 Å². The slab was cut from the bulk crystal, with 5 atomic layers. The lowest 2 are held at the bulk's places. The modified layer is the lowest, in r²SCAN+rVV10 in our DFT code, of those that learned potentials proposed after 6,577 trial structures. A plasma leaves a layer that is less ordered, and often thicker. Its lattice is r²SCAN+rVV10's, from our DFT code. Its free atoms were relaxed in r²SCAN in VASP, to a largest force of 0.04 eV/Å.", "threshold_in_r²SCAN": {"eV": 2.23, "between_eV": [2.132, 2.249], "found": "where the spare energy vanishes, by interpolation", "the_Al_leaves_just_above_it_as": "AlCl₃"}, "the_kicked_atoms": {"about": "In r²SCAN, before the kick. Bonds are judged by distance, up to 1.25 times the covalent radii's sum, but none is counted between a compound's cations, and only one for an H on a non-metal. Bader's charges scatter by about 0.1 e between like atoms.", "kicked_mass_Da": 62.4, "depth_of_the_Al_under_the_highest_atom_Å": 1.65, "bonds_to_the_rest_Å": {"Al–Al": [2.75, 2.8], "Al–Cl": [2.28, 2.28]}, "bonds_within_the_group_Å": {"Al–Cl": [2.12]}, "Bader_charges_e": {"the_kicked_Al": 1.52, "the_whole_group": 0.72, "mean_of_the_atoms_that_hold_it": {"Al": 0.07, "Cl": -0.87}}}, "frozen_removal_energy": {"about": "The energy to take the kicked atoms far away with every atom frozen, theirs and the slab's, as single points on the r²SCAN structure. The slab and the free atoms are each neutral, and each the lowest that a few starting spins led to. The other methods start from r²SCAN's electronic states, and only rVV10 has long-range dispersion. Nothing relaxes, so it's more than a desorption energy.", "eV": {"r²SCAN": 2.96, "r²SCAN+rVV10": 3.18, "PBEsol": 2.99, "RPBE": 2.18}, "the_methods": "agree that it costs energy", "spread_eV": 1.0, "spread_%_of_r²SCAN's": 33.8, "moments_in_r²SCAN_μB": {"free AlCl": 0, "the slab that is left": 0.0}}, "trials_in_r²SCAN": [{"kick_eV": 2.021, "outcome": "AlCl₃ comes clear, but would fall back", "after_fs": 420, "steps_calculated": 110, "highest_rise_of_the_group's_centre_Å": 1.78, "kinetic_energy_along_the_normal_eV": 0.0, "binding_that_remains_eV": 0.15, "spare_eV": -0.14, "drift_of_the_total_energy_%_of_the_kick": -2.2}, {"kick_eV": 2.132, "outcome": "AlCl₃ comes clear, but would fall back", "after_fs": 396, "steps_calculated": 104, "highest_rise_of_the_group's_centre_Å": 2.07, "kinetic_energy_along_the_normal_eV": 0.06, "binding_that_remains_eV": 0.1, "spare_eV": -0.04, "drift_of_the_total_energy_%_of_the_kick": -1.6}, {"kick_eV": 2.249, "outcome": "AlCl₃ leaves", "after_fs": 375, "steps_calculated": 99, "highest_rise_of_the_group's_centre_Å": 2.44, "kinetic_energy_along_the_normal_eV": 0.1, "binding_that_remains_eV": 0.09, "spare_eV": 0.01, "drift_of_the_total_energy_%_of_the_kick": -0.3}, {"kick_eV": 2.373, "outcome": "AlCl₃ leaves", "after_fs": 335, "steps_calculated": 89, "highest_rise_of_the_group's_centre_Å": 2.7, "kinetic_energy_along_the_normal_eV": 0.13, "binding_that_remains_eV": 0.11, "spare_eV": 0.03, "drift_of_the_total_energy_%_of_the_kick": -0.5}, {"kick_eV": 2.514, "outcome": "AlCl₃ leaves", "after_fs": 315, "steps_calculated": 84, "highest_rise_of_the_group's_centre_Å": 2.98, "kinetic_energy_along_the_normal_eV": 0.16, "binding_that_remains_eV": 0.1, "spare_eV": 0.06, "drift_of_the_total_energy_%_of_the_kick": -0.6}, {"kick_eV": 2.673, "outcome": "AlCl₃ leaves", "after_fs": 298, "steps_calculated": 80, "highest_rise_of_the_group's_centre_Å": 3.29, "kinetic_energy_along_the_normal_eV": 0.21, "binding_that_remains_eV": 0.11, "spare_eV": 0.12, "drift_of_the_total_energy_%_of_the_kick": -1.1}, {"kick_eV": 3.083, "outcome": "AlCl₃ leaves", "after_fs": 181, "steps_calculated": 51, "highest_rise_of_the_group's_centre_Å": 2.55, "kinetic_energy_along_the_normal_eV": 0.49, "binding_that_remains_eV": 0.12, "spare_eV": 0.37, "drift_of_the_total_energy_%_of_the_kick": -0.4}, {"kick_eV": 4.447, "outcome": "AlCl₃ leaves", "after_fs": 137, "steps_calculated": 44, "highest_rise_of_the_group's_centre_Å": 2.93, "kinetic_energy_along_the_normal_eV": 1.52, "binding_that_remains_eV": 0.08, "spare_eV": 1.46, "gained_by_changes_of_spin_state_eV": 0.03, "drift_of_the_total_energy_%_of_the_kick": -0.4}], "the_slowest_flight_that_left": {"about": "In r²SCAN, after the kick of 2.249 eV. The rise, the kinetic energy and the pull are along the normal, for the centre of mass of the kicked atoms with any ligands that hung on them, less any that have broken away. Their moment is that within the PAW spheres, which hold only part of it.", "columns": ["fs", "rise_Å", "kinetic_energy_eV", "the_cell's_potential_energy_eV", "pull_back_eV_per_Å", "moment_μB"], "rows": [[21.87, 0.55, 1.76, 0.42, 1.57, 0.0], [44.15, 1.0, 0.92, 0.96, 2.07, 0.0], [102.58, 1.5, 0.03, 1.33, 0.18, 0.0], [231.14, 2.01, 0.21, 1.5, -0.72, 0.0]], "hardest_pull_eV_per_Å": 2.12, "at_a_rise_of_Å": 1.07, "as_AlCl₃_comes_clear": {"angle_from_the_normal_deg": 28, "kinetic_energy_of_its_sideways_motion_eV": 0.03, "kinetic_energy_of_its_rotation_and_vibration_eV": 0.57, "kinetic_energy_of_the_slab_eV": 0.36, "largest_move_of_an_atom_of_the_slab_Å": 0.28}}, "tests_of_the_method": {"The frozen removal energy in r²SCAN on a shifted 4×4 mesh": {"eV": 3.0, "difference_eV": 0.03, "difference_%": 1.1}}, "structure": {"about": "In Å, with atoms counted from 0.", "cell": [[9.77, 0.0, 0.0], [-4.885, 8.461, 0.0], [0.0, 0.0, 27.0]], "symbols": ["Al", "Al", "Al", "Al", "Al", "Al", "Al", "Al", "Al", "Al", "Al", "Al", "Al", "Al", "Al", "Al", "Al", "Al", "Al", "Al", "Al", "Al", "Al", "Al", "Al", "Al", "Al", "Al", "Al", "Al", "Al", "Al", "Al", "Al", "Al", "Al", "Al", "Al", "Al", "Al", "Al", "Al", "Al", "Al", "Al", "Al", "Al", "Al", "Al", "Al", "Al", "Al", "Al", "Al", "Al", "Al", "Al", "Al", "Al", "Al", "Cl", "Cl", "Cl"], "positions": [[-1.628, 2.82, 2.0], [-1.628, 5.64, 2.0], [-4.071, 7.051, 2.0], [0.814, 1.41, 2.0], [0.814, 4.23, 2.0], [3.256, 0.0, 2.0], [3.256, 2.82, 2.0], [3.256, 5.64, 2.0], [0.814, 7.051, 2.0], [5.699, 1.41, 2.0], [5.699, 4.23, 2.0], [8.141, 0.0, 2.0], [-0.814, 1.41, 4.303], [-0.814, 4.23, 4.303], [-3.256, 5.64, 4.303], [1.628, 0.0, 4.303], [1.628, 2.82, 4.303], [-0.814, 7.051, 4.303], [4.071, 1.41, 4.303], [4.071, 4.23, 4.303], [1.628, 5.64, 4.303], [6.513, 0.0, 4.303], [6.513, 2.82, 4.303], [4.071, 7.051, 4.303], [-0.016, -0.009, 6.633], [-0.028, 2.807, 6.67], [-2.45, 4.217, 6.661], [-2.439, 7.043, 6.674], [2.438, 1.393, 6.659], [-0.017, 5.63, 6.664], [4.882, 0.005, 6.697], [4.879, 2.81, 6.671], [2.425, 4.206, 6.662], [2.421, 7.052, 6.646], [7.307, 1.412, 6.696], [4.88, 5.629, 6.677], [-4.08, 7.038, 8.99], [0.83, 1.394, 9.013], [-1.652, 2.811, 9.12], [-1.647, 5.586, 9.047], [3.252, -0.01, 9.035], [0.808, 4.209, 9.026], [0.804, 7.016, 9.031], [5.686, 1.424, 9.128], [3.271, 2.793, 9.018], [3.244, 5.631, 8.985], [8.124, -0.002, 9.022], [5.706, 4.185, 9.038], [-3.313, 5.72, 11.3], [1.667, 0.032, 11.372], [-0.764, 1.36, 11.316], [-0.789, 4.2, 11.504], [-0.822, 7.019, 11.386], [1.674, 2.825, 11.368], [1.612, 5.628, 11.363], [6.543, -0.058, 11.339], [4.103, 1.393, 11.506], [4.05, 4.306, 11.271], [4.07, 7.063, 11.327], [7.165, 1.636, 13.408], [7.842, 0.496, 15.057], [4.954, 2.049, 13.766], [-1.833, 3.75, 13.746]], "held_atoms": [0, 1, 2, 3, 4, 5, 6, 7, 8, 9, 10, 11, 12, 13, 14, 15, 16, 17, 18, 19, 20, 21, 22, 23], "kicked_atoms": [59, 60], "direction_of_the_kick": [0, 0, 1], "moves_of_over_0.2_Å_by_the_end_of_the_trial_at_2.249_eV": {"Al 43": [0.09, -0.04, -0.26], "Al 48": [0.11, 0.01, 0.17], "Al 56": [0.13, 0.05, -0.22], "Al 59": [-0.71, 0.39, 2.51], "Cl 60": [-0.72, 0.12, 2.35], "Cl 61": [-0.58, 0.05, 1.95], "Cl 62": [0.1, -0.69, 1.27]}}, "run_times": ["r²SCAN relaxation in VASP (63 atoms): 1,123 s on 32 vCPUs (AMD EPYC).", "single point in VASP (r²SCAN), 12 runs (59 to 63 atoms): 127 to 747 s each on 32 vCPUs (AMD EPYC, Intel Xeon).", "single points of a free atom or molecule in VASP, in several spin states (r²SCAN), 9 runs (2 to 4 atoms): 35 to 58 s each on 16 vCPUs (AMD EPYC, Intel Xeon).", "a leg of a r²SCAN trajectory in VASP, 8 runs (63 atoms): 2,779 to 5,866 s each on 32 vCPUs (AMD EPYC, Intel Xeon).", "single points in VASP (r²SCAN, r²SCAN+rVV10, PBEsol, RPBE), 2 runs (61 to 63 atoms): 179 to 279 s each on 32 vCPUs (AMD EPYC, Intel Xeon).", "single points of a free atom or molecule in VASP, in several spin states (r²SCAN, r²SCAN+rVV10, PBEsol, RPBE) (2 atoms): 61 s on 16 vCPUs (AMD EPYC).", "r²SCAN single point in VASP, with Bader's charges by critic2 (63 atoms): 154 s on 32 vCPUs (AMD EPYC)."]}